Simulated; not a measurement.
{"formula": "RbLiPtCl6", "space_group": "P312", "property": "relaxed structure and formation energy", "method": {"name": "r²SCAN+rVV10", "program": "dft"}, "notes": ["A learned potential took the relaxation's first steps, and DFT finished it. No distortion of lower symmetry was looked for, except any that an order of spins or orbitals brings, so the crystal may be unstable against one.", "The values with spin–orbit coupling rest on a further run, with no atom moved. All the others leave it out.", "The hull is built from a list of measured and predicted phases of these elements, in the same method. Most of those were relaxed by a learned potential and then loosely by DFT, which in a few left the potential's cell as it was.", "In our tests the cohesive energies of 22 transition metals missed by 0.4 eV per atom on average, and a compound carries its elements' errors in proportion.", "The formation energy is relative to bcc Rb, bcc Li, fcc Pt and Cl₂ molecules.", "Our list of phases has no other structure of this formula, so none was compared.", "In our tests on compounds of Rh, Ir, Pd, Pt or Au with oxygen or a halogen, the gap in r²SCAN+rVV10 was typically 30 to 50% narrower than HSE06's, which may itself be too wide.", "With spin–orbit coupling a gap in r²SCAN+rVV10 is usually too narrow, so it needn't be nearer the real one than the gap without."], "structure": {"cell": {"a": 6.282, "c": 7.282}, "sites": [["Rb", "1a", 0, 0, 0], ["Li", "1d", "1/3", "2/3", 0.5], ["Pt", "1f", "2/3", "1/3", 0.5], ["Cl", "6l", 0.3725, 0.0227, 0.3151]], "relaxed_in": "r²SCAN+rVV10", "before_relaxation": {"source": "a calculated one from the Alexandria database", "space_group": "P312", "cell": {"a": 6.474, "c": 7.361}, "sites": [["Rb", "1a", 0, 0, 0], ["Li", "1d", "1/3", "2/3", 0.5], ["Pt", "1f", "2/3", "1/3", 0.5], ["Cl", "6l", 0.3795, 0.0271, 0.3161]]}}, "values": {"formation_energy_eV_per_atom": -1.388, "energy_above_hull_meV_per_atom": 74, "cohesive_energy_eV_per_atom": 3.22, "band_gap_eV": 2.42, "gap_is_direct": true, "least_direct_gap_eV": 2.42, "density_g_per_cm3": 3.34, "volume_Å3_per_atom": 27.66, "magnetic_order": "none", "formation_energy_with_spin_orbit_eV_per_atom": -1.394, "band_gap_with_spin_orbit_eV": 2.27, "least_direct_gap_with_spin_orbit_eV": 2.27, "dimensions_of_bonding": 3, "is_polar": false, "nearest_neighbours_Å": {"Pt–Cl": 2.33, "Li–Cl": 2.52, "Rb–Cl": 3.23}, "neighbours": {"Rb": "6 Cl at 3.23 Å", "Li": "6 Cl at 2.52 Å [LiCl₆ octahedron, angles 79 to 94°]", "Pt": "6 Cl at 2.33 Å [PtCl₆ octahedron, angles 87 to 93°]", "Cl": "1 Pt at 2.33 Å, 1 Li at 2.52 Å and 1 Rb at 3.23 Å"}, "shortest_distances_of_other_pairs_Å": {"Li–Pt": 3.63}, "lowest_mixture_of_other_formulas": [{"formula": "Li2PtCl6", "space_group": "R-3", "share_of_atoms": 0.5, "formation_energy_eV_per_atom": -1.368, "structure_is_from": "our own calculations"}, {"formula": "Rb2PtCl6", "space_group": "Fm-3m", "share_of_atoms": 0.5, "formation_energy_eV_per_atom": -1.555, "structure_is_from": "the Materials Project"}], "energy_above_that_mixture_meV_per_atom": 74}, "notes_on_the_results": {"notes": ["Through its 6 Cl, Li shares edges with 3 Pt. Through its 6 Cl, Pt shares edges with 3 Li. That count leaves out Rb.", "No moments survive from a start with parallel spins.", "The band gap is direct, at a point near k = (0.33, 0.33, 0.13). The valence bands are as high at M, to within 0.01 eV. Here k is in the reciprocal axes of the conventional cell."], "on_the_method": {"known_error": "On compounds with a large volume per atom in our tests, it missed measured formation enthalpies by 0.06 eV per atom and volumes by 1.7% on average. Its competing phases and elements may have used any of our builds. Put on one zero, their energies agreed within 0.13 meV per atom in nine of ten, but about one magnetic run in fifty ended in another state."}}, "run_times": {"relaxation_and_ground_state": ["The learned potential PET-MAD, first guess at the structure, which DFT may not use (9 atoms): 9 s on 4 vCPUs (AMD EPYC).", "r²SCAN+rVV10 single point, 3 runs (9 atoms): from 13 s (24 k-points) to 22 s (180 k-points) on 4 vCPUs (Intel Xeon), summing to 57 s.", "r²SCAN+rVV10 relaxation (9 atoms, 48 k-points, 5 steps): 20 s on 4 vCPUs (Intel Xeon).", "r²SCAN+rVV10 single point with band energies, 3 runs (9 atoms, 4×4×4 k-mesh): from 10 s (bands at 24 k-points) to 13 s (bands at 56 k-points) on 4 vCPUs (Intel Xeon), summing to 34 s.", "r²SCAN+rVV10+SOC single point with band energies, 2 runs (9 atoms, 24 k-points): 11 s (bands at 12 k-points) and 12 s (with a search for the band edges over many further k-points) on 16 vCPUs (Intel Xeon).", "Together these used 14 vCPU-minutes."]}}